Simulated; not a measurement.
{"formula": "MnIr5Al4", "space_group": "P4/mmm", "property": "electric field gradients and quadrupole couplings", "method": {"name": "r²SCAN", "program": "dft", "known_error": "These runs use the DFT code's usual PAW data, as the ground state did."}, "notes": ["The gradients are for atoms at rest. Vzz is the tensor's principal value of largest size. A coupling is the size of eQVzz/h, for the isotope's tabulated quadrupole moment Q (Stone, IAEA, INDC(NDS)-0833, 2021). A site's number counts its element's sites in the structure's order.", "Spin–orbit coupling is left out, which can move the gradients at and beside Ir. In our tests it moved some heavy elements' by next to nothing, and Bi's in Bi₂Se₃ by over half.", "The gradients are those of the magnetic state, whose order, uneven filling of the orbitals or slight distortion can give a site a gradient or an asymmetry that the structure's symmetry forbids. Where it makes a site's atoms differ, the largest is given. An NQR line leaves out the hyperfine field of that order, which would split it.", "The remaining notes are on the crystal's structure and ground state.", "r²SCAN can give a metal moments that are too large, or that the real one lacks, and can choose the wrong order."], "caution": "Some of these results are doubtful; see the notes after them.", "structure": {"cell": {"a": 3.001, "c": 15.058}, "sites": [["Mn", "1a", 0, 0, 0], ["Ir", "1d", 0.5, 0.5, 0.5], ["Ir", "2h", 0.5, 0.5, 0.106], ["Ir", "2h", 0.5, 0.5, 0.3028], ["Al", "2g", 0, 0, 0.1995], ["Al", "2g", 0, 0, 0.4]], "relaxed_in": "r²SCAN", "starting_structure": "a calculated one from the Alexandria database"}, "values": {"sites": {"Mn": {"Vzz_1e21_V_per_m2": 1.18, "asymmetry": 0.0, "isotope": "55Mn", "quadrupole_coupling_size_MHz": 9.43, "highest_NQR_line_MHz": 2.83}, "Ir1": {"Vzz_1e21_V_per_m2": -4.51, "asymmetry": 0.0, "Vzz_axis": "along c", "isotope": "191Ir", "quadrupole_coupling_size_MHz": 89.0, "highest_NQR_line_MHz": 44.5}, "Ir2": {"Vzz_1e21_V_per_m2": 7.42, "asymmetry": 0.0, "Vzz_axis": "along c", "isotope": "191Ir", "quadrupole_coupling_size_MHz": 146, "highest_NQR_line_MHz": 73.2}, "Ir3": {"Vzz_1e21_V_per_m2": -4.15, "asymmetry": 0.0, "Vzz_axis": "along c", "isotope": "191Ir", "quadrupole_coupling_size_MHz": 81.8, "highest_NQR_line_MHz": 40.9}, "Al1": {"Vzz_1e21_V_per_m2": -0.12, "asymmetry": 0.0, "isotope": "27Al", "quadrupole_coupling_size_MHz": 0.42, "highest_NQR_line_MHz": 0.126}, "Al2": {"Vzz_1e21_V_per_m2": 0.03}}}, "ground_state": {"method": "r²SCAN", "program": "dft", "energy_above_hull_meV_per_atom": 9, "magnetic_order": "antiferromagnetic"}, "notes_on_the_results": {"notes": ["At Ir1, a coarser mesh of k-points changes the gradient by 14%.", "At Ir3, a coarser mesh of k-points changes the gradient by 5%.", "By Löwdin's projections in the DFT code, Ir1's d orbitals hold 8.18 electrons, and dxy + dx²−y² − (dxz + dyz)/2 − dz² is 0.00, with z along the axis of Vzz; Ir2's d orbitals hold 8.21 electrons, and dxy + dx²−y² − (dxz + dyz)/2 − dz² is +0.01, with z along the axis of Vzz; Ir3's d orbitals hold 8.19 electrons, and dxy + dx²−y² − (dxz + dyz)/2 − dz² is 0.00, with z along the axis of Vzz. These counts move charge from anions to cations, so they compare only between sites with like neighbours, and to about 0.03 electron. A positive imbalance makes Vzz more positive, but uneven p orbitals, which aren't counted, often outweigh it.", "The gradient at Ir1, Ir2 and Ir3 is less sure than the known error says.", "At Mn, Al1 and Al2, a coarser mesh of k-points may change the gradient by up to a quarter, or by 0.04 × 10²¹ V/m² where it is small.", "At Al2 the asymmetry comes out as 0.00, and 27Al's coupling and highest NQR line as 0.113 and 0.034 MHz. Only Vzz is given as a value, and it shows only that the gradient is near zero, since in a metal so small a one may be mostly the k-mesh's noise."]}, "run_times": {"this_property": ["r²SCAN single point with electric field gradients (20 atoms, 900 k-points, spin-polarised): 3.2 min on 16 vCPUs (Intel Xeon).", "r²SCAN single point with electric field gradients on a coarser k-mesh as a check (20 atoms, 324 k-points, spin-polarised): 4.4 min on 4 vCPUs (Intel Xeon).", "r²SCAN single point (20 atoms, 324 k-points, spin-polarised): 50 s on 16 vCPUs (AMD EPYC).", "Together these used 83 vCPU-minutes."]}}